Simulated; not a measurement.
{"formula": "KAgTcCl6", "space_group": "P-31c", "property": "refractive index and optical absorption", "method": {"name": "r²SCAN+rVV10 by independent particles, moved to HSE06's gap, without excitons, local fields, phonons or spin–orbit coupling", "program": "dft", "known_error": "We have no test on magnets, and in our tests on 54 other crystals with direct gaps over 1.2 eV, it missed the refractive index measured below the gap by 3% on average."}, "notes": ["In a magnet one shift for all transitions is crude, and those within an ion's own shell, which colour many such crystals, are missing.", "The onsets share the error of HSE06's gap. In our one test on a magnet of a 4d or 5d metal HSE06's gap was about 2 eV wider than the measured one, and in 44 magnetic insulators of 3d metals it missed by 0.7 eV on average.", "The remaining notes are on the crystal's structure and ground state.", "Without a U, the gap in r²SCAN+rVV10 of a compound with moments on an open d shell can be several times too narrow.", "r²SCAN+rVV10 can choose the wrong magnetic order, or give one to a crystal that really has none."], "caution": "Some of these results are doubtful; see the notes after them.", "structure": {"cell": {"a": 6.772, "c": 12.437}, "sites": [["K", "2b", 0, 0, 0], ["Ag", "2c", "1/3", "2/3", 0.25], ["Tc", "2d", "2/3", "1/3", 0.25], ["Cl", "12i", 0.041, 0.3911, 0.6397]], "relaxed_in": "r²SCAN+rVV10", "starting_structure": "a calculated one from the Alexandria database"}, "values": {"refractive_index_at_long_wavelengths": 1.91, "electronic_permittivity": 3.65, "refractive_index_at_589_nm": 2.03, "refractive_index_at_589_nm_by_polarisation": {"across c": 2.08, "along c": 1.93}, "birefringence_at_long_wavelengths": 0.082, "birefringence_at_589_nm": 0.153, "abbe_number": null, "onset_of_direct_absorption_at_1_per_μm_eV": 2.63, "onset_above_band_gap_eV": 0.01, "onset_of_direct_absorption_at_10_per_μm_eV": 2.75, "direct_absorption_at_589_nm_per_μm": 0, "efficiency_of_an_ideal_solar_cell_0.5_μm_thick_by_direct_absorption_percent": 8.0}, "ground_state": {"method": "r²SCAN+rVV10", "program": "dft", "energy_above_hull_meV_per_atom": 50, "magnetic_order": "antiferromagnetic"}, "notes_on_the_results": {"notes": ["Every transition is moved up by 1.12 eV, which makes the least direct gap 2.63 eV, as in HSE06. That is also its band gap.", "The transition across r²SCAN+rVV10's least direct gap is weak: its Kane energy 2|p|²/m is 0.03 eV, as a mean over polarisations (0.04 across c and 0.00 along c). That is summed over the 4 transitions within about 0.03 eV of the lowest. The first transition at that point whose mean Kane energy is 1 eV or more lies 2.94 eV higher.", "The polarisations' onsets lie close together: their spread, from where one reaches 1 per μm to where all do, is 0.04 eV.", "Up to 10 eV, the mean ε₂, smoothed by 0.1 eV, has 7 peaks, of which the lowest in energy and the most prominent are 2.5 at 2.8 eV, 3.9 at 6.3 eV, 4.3 at 7.2 eV and 3.5 at 7.8 eV.", "The mean index rises by 0.2182 from 656 to 486 nm, for an Abbe number of 4.7, which doesn't count, since the crystal absorbs at or near those wavelengths.", "Sunlight (AM1.5G) offers 4.7 mA/cm² above the band gap of 2.63 eV, of which a film 500 nm thick on a mirror, with no reflection at its front, absorbs 3.8. With only the radiative loss of a perfect absorber with that gap, a film's efficiency would be 8.0%.", "The order of its spins splits polarisations that the given structure makes alike, so the spread of the onsets is unsure, and the birefringence may owe something to that order."]}, "run_times": {"this_property": ["HSE06 single point with band energies (36 atoms, 6 k-points, bands at 8 k-points, spin-polarised): 3.7 min on 32 vCPUs (Intel Xeon).", "r²SCAN+rVV10 single point with independent-particle optics (36 atoms, 54 k-points, 365 bands, k·p interpolation between the k-points, spin-polarised): 4.9 min on 16 vCPUs (Intel Xeon).", "r²SCAN+rVV10 single point with independent-particle optics (36 atoms, 54 k-points, 1 k-point for the optics, 85 empty bands, spin-polarised): 2.3 min on 16 vCPUs (Intel Xeon).", "Together these used 3.9 vCPU-hours."]}}